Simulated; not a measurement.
{"formula": "ZrFePt6", "space_group": "P4/mmm", "property": "magnetic moments under pressure", "method": {"name": "r²SCAN, from cells of slightly less and more volume with the shape and atoms relaxed, at 0 K", "program": "dft", "known_error": "In our tests of r²SCAN on three strongly magnetic metals, the net moment's fall with pressure was within 12% of the measured one in two of them, but three times too small in YFe₂, and in 29 crystals whose d ln m/d ln V was 1 or more, another meta-GGA found no magnetic order in half, and typically differed by a factor of two in the rest."}, "notes": ["The values leave out spin–orbit coupling.", "The remaining notes are on the crystal's structure and ground state.", "r²SCAN puts the magnetic metals Cr, Fe and Co too low in energy beside many of their compounds, so one that has been made can seem unstable, most of all where that element is among its competing phases.", "r²SCAN can give a metal moments that are too large, or that the real one lacks, and can choose the wrong order."], "values": {"log_moment_slope_with_log_volume": 0.22, "hydrostatic_bulk_modulus_GPa": 244}, "structure": {"cell": {"a": 3.962, "c": 7.887}, "sites": [["Zr", "1a", 0, 0, 0], ["Fe", "1b", 0, 0, 0.5], ["Pt", "1c", 0.5, 0.5, 0], ["Pt", "1d", 0.5, 0.5, 0.5], ["Pt", "4i", 0, 0.5, 0.2568]], "relaxed_in": "r²SCAN", "starting_structure": "a calculated one from the Alexandria database"}, "ground_state": {"method": "r²SCAN", "program": "dft", "energy_above_hull_meV_per_atom": 2, "magnetic_order": "antiferromagnetic"}, "notes_on_the_results": {"notes": ["With 2% less and more volume (steps of 0.02 in ln V), and the shape and atoms relaxed, in the same magnetic order, the pressure changes by +5.12 and −4.62 GPa, which is a bulk modulus of 244 GPa. Each 1% of volume changes a by 0.34% and c by 0.32%.", "The integral of the spin density's size, which is 0.52 μB per atom, changes by −0.45% when squeezed and by +0.42% when stretched, so d ln m/d ln V is 0.22."]}, "run_times": {"this_property": ["r²SCAN relaxation in a fixed cell, 6 runs (16 atoms, 350 k-points, spin-polarised): from 40 s (2 steps) to 70 s (3 steps) on 16 vCPUs (AMD EPYC), summing to 5.4 min."]}}